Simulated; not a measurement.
{"formula": "La2FeCo", "space_group": "R3m", "property": "Bader charges", "method": {"name": "r²SCAN+rVV10, with Bader's analysis of the density", "program": "our DFT code", "known_error": "In our tests on over 100 crystals, our DFT code's and VASP's mean charges of an element differed by 0.01 e in the median, and by about 0.3 e at most, in perchlorates, where our DFT code's match a calculation with all the electrons."}, "notes": ["A Bader charge is not an oxidation state: in a salt it's usually smaller, and in an alloy it also counts how the atoms share the space.", "Our own script averages the atoms' charges, and gives any maximum of the density on a bond between two like atoms of a non-metal or metalloid to those atoms.", "Electrons between the atoms, as in an electride, count as an atom's unless the density has a maximum there.", "The remaining notes are on the crystal's structure and ground state.", "r²SCAN puts the magnetic metals Cr, Fe and Co too low in energy beside many of their compounds, so one that has been made can seem unstable, most of all where that element is among its competing phases.", "r²SCAN+rVV10 can give a metal moments that are too large, or that the real one lacks, and can choose the wrong order."], "values": {"mean_charges_e": {"La": 0.85, "Fe": -0.62, "Co": -1.08}, "mean_basin_volumes_Å3": {"La": 32.9, "Fe": 18.4, "Co": 19.5}}, "structure": {"cell": {"a": 4.04, "c": 21.995}, "sites": [["La", "3a", 0, 0, 0], ["La", "3a", 0, 0, 0.1761], ["Fe", "3a", 0, 0, 0.421], ["Co", "3a", 0, 0, 0.7546]], "relaxed_in": "r²SCAN+rVV10", "starting_structure": "a calculated one from the Alexandria database"}, "ground_state": {"method": "r²SCAN+rVV10", "program": "our DFT code", "energy_above_hull_meV_per_atom": 179, "magnetic_order": "ferromagnetic"}, "run_times": {"this_property": ["Our DFT code, r²SCAN+rVV10 single point with Bader charges (4 atoms, 2,704 k-points, spin-polarised): 59 s on 16 vCPUs (AMD EPYC)."]}}